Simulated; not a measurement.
{"formula": "Al2CrF9", "space_group": "P-3m1", "property": "electronic permittivity and Born charges", "method": {"name": "HSE06 perturbation theory, with the ions held, on the structure from r²SCAN+U (U = 1 eV on Cr), in its magnetic order and averaged over that order's domains", "program": "dft", "known_error": "In our tests of HSE06 on 15 magnetic insulators, beside four in which it gave no value or didn't finish, the electronic permittivity was typically 6% from the measured one, and no crystal's mean error was much over 10%, except in two compounds of Eu, whose values were 20 and 51% too high."}, "notes": ["The indices and the reflectance, at normal incidence, hold well below the gap and above the vibrations, and the polarisability is by Clausius and Mossotti's relation.", "Tensors have x along a and y in the plane of a and b, and a Born tensor is that of the atom at its site's listed position, with a row for each direction of the field. An element's sites are numbered in the structure's order.", "The structure's stability wasn't tested in HSE06.", "The remaining notes are on the crystal's structure and ground state.", "In our tests on five chlorides and bromides, the gap in r²SCAN with a U was up to 1.5 eV too narrow. We have tested no fluoride, whose gap may be several eV too narrow.", "r²SCAN+U can choose the wrong magnetic order, or give one to a crystal that really has none."], "values": {"electronic_permittivity": 1.98, "refractive_index": 1.41, "principal_refractive_indices": [1.406, 1.406, 1.406], "birefringence": 0.0, "reflectance_below_the_gap": 0.028, "electronic_polarisability_Å3_per_formula_unit": 8.68, "electronic_permittivity_tensor": [[1.98, 0, 0], [0, 1.98, 0], [0, 0, 1.98]], "born_charges_e": [{"site": "Al", "mean": 3.23, "tensor": [[3.21, 0, 0], [0, 3.21, 0], [0, 0, 3.27]]}, {"site": "Cr", "mean": 3.17, "tensor": [[3.19, 0, 0], [0, 3.19, 0], [0, 0, 3.13]]}, {"site": "F1", "mean": -1.04, "tensor": [[-0.72, 0, 0], [0, -1.31, -0.39], [0, -0.51, -1.08]]}, {"site": "F2", "mean": -1.09, "tensor": [[-1.34, 0.42, -0.62], [0.42, -0.85, 0.36], [-0.55, 0.32, -1.07]]}]}, "structure": {"cell": {"a": 5.18, "c": 6.367}, "sites": [["Al", "2d", "1/3", "2/3", 0.3407], ["Cr", "1a", 0, 0, 0], ["F", "3f", 0.5, 0, 0.5], ["F", "6i", 0.1711, 0.8289, 0.1753]], "relaxed_in": "r²SCAN+U (U = 1 eV on Cr)", "starting_structure": "a calculated one, made by putting other elements into a structure from the Materials Project or the Crystallography Open Database and relaxing it with the learned potential PET-OMat"}, "ground_state": {"method": "r²SCAN+U", "program": "dft", "energy_above_hull_meV_per_atom": 25, "magnetic_order": "antiferromagnetic"}, "run_times": {"this_property": ["HSE06 single point (24 atoms, 12 k-points, spin-polarised): 24 s on 16 vCPUs (Intel Xeon).", "HSE06 DFPT permittivity and Born charges with their ground state (24 atoms, 12 k-points, further k-points of its own for the field's response, spin-polarised): 73 s on 32 vCPUs (AMD EPYC).", "Together these used 45 vCPU-minutes."]}}